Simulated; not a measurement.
{"formula": "AlN", "space_group": "P6_3mc", "property": "a dopant's or impurity's charge states, levels and formation energy", "of": {"defect": "interstitial Cl"}, "series": ["Guests between the atoms in AlN (P6_3mc)", "Cl between the atoms in different crystals"], "results": {"r²SCAN": {"method": {"name": "r²SCAN supercell at one k-point, searched from several starting structures in PBEsol, with more supplied afterwards, corrected for its size, and set against HSE06's band edges, with the energies of the states that are stable or nearly so from a larger supercell of 156 atoms", "program": "VASP 6.6.1 for the supercells and the alignment of the band edges, and our DFT code for the host's permittivities, gap in HSE06 and competing phases, with our own scripts for the search, the relaxations and the size correction", "known_error": "As it's run here, against 10 measured levels of interstitials (all in Si or Ge), this method was 0.08 eV off on average, or 7% of the gap (18% at worst), where guessing mid-gap is 27% off. Any that it didn't find in the gap (2) count as at its edge. That passed our mark. The tests of the method as it's run here weren't blind: the calculation, and our rules for which values count, were refined after results on those cases had been seen, though nothing was fitted to them. Formation energies were checked only for 8 interstitial 3d metals in Si, and were 0.43 eV (16%) from measured ones on average, and mostly too low.", "formation_energies": "They are VASP's, all raised by 0.01 eV, which is our DFT code's difference from it on single points at a charge of +1, each with its own elements. That is because VASP's PAW files here are lighter."}, "values": {"host_band_gap_in_HSE06_eV": 5.6, "stable_charges": [3, 2, 1, -1], "further_charges_may_be_stable": true, "transition_levels": [{"charges": "+3/+2", "above_valence_band_eV": 1.2, "below_conduction_band_eV": 4.39}, {"charges": "+2/+1", "above_valence_band_eV": 1.35, "below_conduction_band_eV": 4.25}, {"charges": "+1/-1", "above_valence_band_eV": 3.18, "below_conduction_band_eV": 2.42}], "formation_energy_with_fermi_level_at_valence_band_top_eV": {"+3": 3.3, "+2": 4.5, "+1": 5.85, "0": 9.06, "-1": 12.21}, "formation_energy_with_fermi_level_in_mid_gap_eV": 8.65, "growth_for_these_energies": {"favours_the_defect": "most", "chemical_potentials_from_elements_at_0_K_eV": {"Cl": -1.63}, "in_equilibrium_with": ["N₂ gas at 1000 K and 1 bar", "solid AlCl₃ from the Materials Project"]}, "unpaired_electrons": {"+3": 2, "+2": 1, "+1": 0, "-1": 0}, "capture_of_a_carrier": {"charge_before": -1, "captures": "hole", "zero_phonon_line_eV": 3.15, "relaxation_energy_eV": 1.07, "mean_phonon_energy_meV": 70, "huang_rhys_factor": 15.4, "classical_barrier_to_nonradiative_capture_eV": 1.01, "emission_peak_if_radiative_eV": 2.08, "emission_width_at_300_K_eV": 0.69}}, "bader_charges": {"method": "Bader's partition of r²SCAN's density in our DFT code, on VASP's structures and spins, in units of e. They are usually much smaller than formal charges.", "by_the_cell's_charge": {"+3": {"guest": -0.98, "nearest_neighbours": [{"element": "Al", "count": 4, "mean_charge": 2.5, "in_the_perfect_crystal": 2.5}]}, "+2": {"guest": -0.98, "nearest_neighbours": [{"element": "Al", "count": 4, "mean_charge": 2.5, "in_the_perfect_crystal": 2.5}, {"element": "N", "count": 1, "mean_charge": -1.11, "in_the_perfect_crystal": -2.5}]}, "+1": {"guest": -0.34, "nearest_neighbours": [{"element": "N", "count": 1, "mean_charge": -1.7, "in_the_perfect_crystal": -2.5}]}, "−1": {"guest": -1.02, "nearest_neighbours": [{"element": "Al", "count": 3, "mean_charge": 2.5, "in_the_perfect_crystal": 2.5}, {"element": "N", "count": 1, "mean_charge": -2.44, "in_the_perfect_crystal": -2.5}]}}}, "second_code": {"method": "Our DFT code repeated the stable states in r²SCAN as single points on VASP's structures and spins, with its own PAW files and its own energies of the elements. It then searched each for a lower electronic state, with the spin free and the atoms held. The structures, the band edges, any change in a larger supercell and any hydrogen-like estimate are taken from the first calculation, so those aren't checked.", "levels_above_valence_band": {"(+3/+2)": {"VASP_eV": 1.2, "dft_eV": 1.24, "difference_as_percent_of_the_gap": 0.7}, "(+2/+1)": {"VASP_eV": 1.35, "dft_eV": 1.41, "difference_as_percent_of_the_gap": 1.1}, "(+1/−1)": {"VASP_eV": 3.18, "dft_eV": 3.16, "difference_as_percent_of_the_gap": -0.3}}, "formation_energy_from_the_elements_in_mid_gap": {"VASP_eV": 7.0, "dft_eV": 7.02, "difference_as_percent": 0.2}, "search_by_charge": {"+3": "It found no state more than 0.05 eV lower.", "+2": "It found no state more than 0.05 eV lower.", "+1": "It found no state more than 0.05 eV lower.", "−1": "It found no state more than 0.05 eV lower."}}, "g0w0": {"method": "Our DFT code ran G₀W₀ from r²SCAN, without spin–orbit coupling, on the host's own cell, with a k-mesh of 5×5×3, and on the defect's closed shells, with the supercell's 64 sites and one k-point. A closed shell's quasiparticle gives the level with the atoms held, and our own code corrects that for the cell's size, taking its charge as a point. VASP's energy of the relaxation that follows is added where an electron leaves, and subtracted where one arrives. A level that takes several electrons at once is the mean of its steps. These levels weren't converged in the cell's size or checked against measurements, and a d or f level can depend strongly on the functional from which G₀W₀ starts.", "host's_gap_eV": 6.4, "levels": {"(+1/−1)": {"r²SCAN's_level_as_percent_of_HSE06's_gap": 57, "G₀W₀'s_level_above_its_valence_band_eV": 3.38, "as_percent_of_its_gap": 53, "steps": [{"from_charge": 1, "to_charge": 0, "G₀W₀'s_level_with_the_atoms_held_eV": 5.88, "r²SCAN's_relaxation_energy_in_the_first_supercell_eV": 2.56, "change_in_a_larger_supercell_eV": 0.23}, {"from_charge": -1, "to_charge": 0, "G₀W₀'s_level_with_the_atoms_held_eV": 1.95, "r²SCAN's_relaxation_energy_in_the_first_supercell_eV": 1.0, "change_in_a_larger_supercell_eV": 0.27}]}}}}, "HSE06": {"method": {"name": "HSE06 supercell at one k-point, with the atoms relaxed from where r²SCAN left them after a search in PBEsol, and from the structures that were supplied afterwards, and corrected for its size, with r²SCAN's changes of energy in a larger supercell of 156 atoms", "program": "Our DFT code, after the semilocal runs in VASP 6.6.1, with our own scripts for the search, the relaxations and the size correction", "known_error": "As it's run here, against 9 measured levels of interstitials (all in Si or Ge), this method was 0.13 eV off on average, or 12% of the gap (28% at worst), where guessing mid-gap is 26% off. Any that it didn't find in the gap (2) count as at its edge. That missed our pass mark, since it lacked over a fifth of the levels. It gave no value for 1 more. The tests of the method as it's run here weren't blind: the calculation, and our rules for which values count, were refined after results on those cases had been seen, though nothing was fitted to them."}, "values": {"host_band_gap_eV": 5.6, "stable_charges": [3, 2, 1, -1], "further_charges_may_be_stable": true, "transition_levels": [{"charges": "+3/+2", "above_valence_band_eV": 1.13, "below_conduction_band_eV": 4.46}, {"charges": "+2/+1", "above_valence_band_eV": 1.37, "below_conduction_band_eV": 4.23}, {"charges": "+1/-1", "above_valence_band_eV": 3.08, "below_conduction_band_eV": 2.52}]}}, "DD-RSH-CAM": {"method": {"name": "DD-RSH-CAM supercell at one k-point, with the atoms relaxed from where r²SCAN left them after a search in PBEsol, and from the structures that were supplied afterwards, and corrected for its size, with r²SCAN's changes of energy in a larger supercell of 156 atoms", "program": "Our DFT code, after the semilocal runs in VASP 6.6.1, with our own scripts for the search, the relaxations and the size correction", "known_error": "As it's run here, against 9 measured levels of interstitials (all in Si or Ge), this method was 0.23 eV off on average, or 20% of the gap (54% at worst), and mostly too high, where guessing mid-gap is 26% off. Any that it didn't find in the gap (2) count as at its edge. That missed our pass mark, since it lacked over a fifth of the levels. It gave no value for 1 more. The tests of the method as it's run here weren't blind: the calculation, and our rules for which values count, were refined after results on those cases had been seen, though nothing was fitted to them."}, "values": {"host_band_gap_eV": 6.4, "stable_charges": [3, 2, 1, -1], "further_charges_may_be_stable": true, "transition_levels": [{"charges": "+3/+2", "above_valence_band_eV": 1.86, "below_conduction_band_eV": 4.53}, {"charges": "+2/+1", "above_valence_band_eV": 2.17, "below_conduction_band_eV": 4.23}, {"charges": "+1/-1", "above_valence_band_eV": 3.7, "below_conduction_band_eV": 2.69}]}}}, "agreement": "The functionals r²SCAN, HSE06 and DD-RSH-CAM agree that this defect can turn positive (a donor level) or negative (an acceptor level), and that it is stable at a charge of +3, +2, +1 and −1. A level counts here however deep it is, and needn't dope the crystal. Further charges may be stable in each. Of the levels that can be compared, (+2/+1) differs most: r²SCAN, HSE06 and DD-RSH-CAM put it 24%, 24% and 34% of the way up their gaps, and differ by 10% of the gap. These results aren't independent: they share the structures that were supplied, the hybrids otherwise start from r²SCAN's structures and spins, or from each other's, and try no other charge, and r²SCAN takes HSE06's band edges.", "formation_energy_from_the_elements_in_mid_gap": {"about": "The guest comes from its element at 0 K, and any atom that it replaces returns to its own, so no compound limits their chemical potentials. The Fermi level is in the middle of HSE06's gap, and each method has its own lowest charge there. The elements have r²SCAN's structures and magnetic orders in each method, but for weak moments and moves worth under 0.05 eV, and any change that r²SCAN found in a larger supercell is added in each. Unless it's noted otherwise, the r²SCAN and rev-vdW-DF2 values are VASP's, shifted by our DFT code's difference from it on single points in r²SCAN. The HSE06 value comes from the same code and supercells as its levels, with no dispersion forces. The rev-vdW-DF2 value comes from single points in VASP on r²SCAN's structures and spins, at each charge within 0.5 eV of the lowest in r²SCAN. HSE06's and rev-vdW-DF2's formation energies haven't been checked against measurements.", "r²SCAN": {"program": "VASP, shifted towards our DFT code", "charge": 1, "energy_eV": 7.02}, "HSE06": {"program": "our DFT code", "charge": 1, "energy_eV": 7.08, "by_charge_with_fermi_level_at_valence_band_top_eV": {"+3": 1.77, "+2": 2.91, "+1": 4.28, "−1": 10.44}}, "rev-vdW-DF2": {"program": "VASP, shifted towards our DFT code", "charge": 1, "energy_eV": 6.81}, "agreement": {"on_the_sign": "they agree", "spread_eV": 0.27, "spread_as_percent_of_the_mean_size": 4}}, "explaining_quantities": {"about": "These are for the first supercell, and the charges that came out stable, except those whose energy is only an estimate. Each functional relaxes from the last one's structure, and stops once it's predicted to gain under 8 meV more (16 in r²SCAN, after its first step), so distances may be a few hundredths of an Å off its own minimum, or still the last one's. One k-point can split bonds that should be equal, by as much as 6% for a soft centre in a narrow gap, and so a splitting of that size doesn't show a real distortion. A guest's move off its site may be false too. Orbitals are Kohn–Sham ones at the supercell's one k-point, which misses the band edges, and count from that functional's own valence-band top with no correction for the cell's charge, so they aren't transition levels. The nearest atoms needn't all be bonded.", "host_band_edges_on_r²SCAN's_structure_with_the_mean_potentials_aligned": {"r²SCAN": {"valence_band_top_eV": 0.0, "conduction_band_bottom_eV": 4.91}, "HSE06": {"valence_band_top_eV": -0.65, "conduction_band_bottom_eV": 4.95}}, "host_static_permittivity_in_r²SCAN_principal_values": [7.8, 7.8, 9.2], "r²SCAN": {"moments_and_shares": "within VASP's atomic spheres", "by_charge": {"+3": {"nearest_atoms_Å": {"Al": [2.23, 2.26, 2.27, 2.5]}, "largest_move_of_a_host_atom_Å": 2.98, "the_cell's_moment_μB": 2, "moment_on_the_guest_μB": 0.0, "highest_filled_orbital": {"eV": 0.08, "percent_on_the_guest": 1}, "lowest_empty_orbital": {"eV": 1.89, "percent_on_the_guest": 0}}, "+2": {"nearest_atoms_Å": {"Al": [2.27, 2.27, 2.28, 2.37], "N": [2.56]}, "largest_move_of_a_host_atom_Å": 2.24, "the_cell's_moment_μB": 1, "moment_on_the_guest_μB": 0.0, "highest_filled_orbital": {"eV": 0.63, "percent_on_the_guest": 0}, "lowest_empty_orbital": {"eV": 2.14, "percent_on_the_guest": 1}}, "+1": {"nearest_atoms_Å": {"N": [1.71, 2.25], "Al": [2.13, 2.2]}, "largest_move_of_a_host_atom_Å": 1.01, "the_cell's_moment_μB": 0, "highest_filled_orbital": {"eV": -0.17, "percent_on_the_guest": 10}, "lowest_empty_orbital": {"eV": 4.6, "percent_on_the_guest": 36}}, "-1": {"nearest_atoms_Å": {"Al": [2.06, 2.37, 2.37], "N": [2.31, 2.53, 2.54]}, "largest_move_of_a_host_atom_Å": 1.17, "the_cell's_moment_μB": 0, "highest_filled_orbital": {"eV": 1.54, "percent_on_the_guest": 24}, "lowest_empty_orbital": {"eV": 5.65, "percent_on_the_guest": 1}}}}, "HSE06": {"moments_and_shares": "Hirshfeld's and Voronoi's, in our DFT code", "by_charge": {"+3": {"nearest_atoms_Å": {"Al": [2.24, 2.27, 2.28, 2.5]}, "largest_move_of_a_host_atom_Å": 2.98, "the_cell's_moment_μB": 2, "moment_on_the_guest_μB": 0.01, "highest_filled_orbital": {"eV": 0.01, "percent_on_the_guest": 1}, "lowest_empty_orbital": {"eV": 2.92, "percent_on_the_guest": 0}}, "+2": {"nearest_atoms_Å": {"Al": [2.28, 2.28, 2.28, 2.38], "N": [2.56]}, "largest_move_of_a_host_atom_Å": 2.24, "the_cell's_moment_μB": 1, "moment_on_the_guest_μB": 0.01, "highest_filled_orbital": {"eV": 0.58, "percent_on_the_guest": 0}, "lowest_empty_orbital": {"eV": 3.13, "percent_on_the_guest": 2}}, "+1": {"nearest_atoms_Å": {"N": [1.68, 2.25], "Al": [2.16, 2.2]}, "largest_move_of_a_host_atom_Å": 1.02, "the_cell's_moment_μB": 0, "highest_filled_orbital": {"eV": -0.19, "percent_on_the_guest": 8}, "lowest_empty_orbital": {"eV": 5.82, "percent_on_the_guest": 30}}, "-1": {"nearest_atoms_Å": {"Al": [2.07, 2.36, 2.36], "N": [2.3, 2.54, 2.56]}, "largest_move_of_a_host_atom_Å": 1.18, "the_cell's_moment_μB": 0, "highest_filled_orbital": {"eV": 1.52, "percent_on_the_guest": 20}, "lowest_empty_orbital": {"eV": 6.35, "percent_on_the_guest": 1}}}}, "DD-RSH-CAM": {"moments_and_shares": "Hirshfeld's and Voronoi's, in our DFT code", "by_charge": {"+3": {"nearest_atoms_Å": {"Al": [2.24, 2.27, 2.29, 2.5]}, "largest_move_of_a_host_atom_Å": 2.98, "the_cell's_moment_μB": 2, "moment_on_the_guest_μB": 0.01, "highest_filled_orbital": {"eV": -0.15, "percent_on_the_guest": 1}, "lowest_empty_orbital": {"eV": 4.26, "percent_on_the_guest": 0}}, "+2": {"nearest_atoms_Å": {"Al": [2.28, 2.28, 2.28, 2.39], "N": [2.56]}, "largest_move_of_a_host_atom_Å": 2.25, "the_cell's_moment_μB": 1, "moment_on_the_guest_μB": 0.01, "highest_filled_orbital": {"eV": 0.63, "percent_on_the_guest": 0}, "lowest_empty_orbital": {"eV": 4.5, "percent_on_the_guest": 2}}, "+1": {"nearest_atoms_Å": {"N": [1.66, 2.27], "Al": [2.15, 2.2]}, "largest_move_of_a_host_atom_Å": 1.01, "the_cell's_moment_μB": 0, "highest_filled_orbital": {"eV": -0.2, "percent_on_the_guest": 10}, "lowest_empty_orbital": {"eV": 7.0, "percent_on_the_guest": 20}}, "-1": {"nearest_atoms_Å": {"Al": [2.07, 2.36, 2.36], "N": [2.3, 2.54, 2.55]}, "largest_move_of_a_host_atom_Å": 1.18, "the_cell's_moment_μB": 0, "highest_filled_orbital": {"eV": 1.5, "percent_on_the_guest": 20}, "lowest_empty_orbital": {"eV": 7.26, "percent_on_the_guest": 1}}}}}, "structure": {"host": {"relaxed_in": "r²SCAN", "relaxed_by": "our DFT code", "cell": {"a": 3.107, "c": 4.979}, "sites": [["Al", "2b", "1/3", "2/3", 0], ["N", "2b", "1/3", "2/3", 0.3816]], "starting_structure": "a measured one from the Crystallography Open Database"}, "defect_in_r²SCAN": {"supercell_vectors_Å": [[7.768, 2.691, -4.979], [-1.554, 8.072, -4.979], [7.768, 2.691, 4.979]], "the_16_nearest_atoms_from_the_guest_by_charge_Å": {"+3": [["Al", 1.95, 1.02, 0.37], ["Al", 0.03, -2.11, 0.81], ["Al", -1.84, 1.05, 0.81], ["Al", 0.0, 0.0, -2.5], ["N", 2.01, 0.66, 2.18], ["N", -1.59, 0.92, -2.44], ["N", 0.05, -1.82, -2.45], ["N", 1.62, 0.9, -2.46], ["N", -1.53, -2.72, 0.08], ["N", -1.55, 2.7, 0.09], ["N", -3.12, -0.01, 0.07], ["N", 1.59, -2.71, 0.08], ["N", 1.58, 2.73, 0.02], ["N", 0.02, -1.8, 2.63], ["N", -1.64, 0.89, 2.64], ["N", 3.29, -0.08, -0.06]], "+2": [["Al", 1.69, 1.12, 1.02], ["Al", -0.12, -2.02, 1.02], ["Al", -1.92, 1.11, 0.52], ["Al", -0.12, 0.07, -2.37], ["N", -1.22, 0.7, 2.14], ["N", -0.14, -1.78, -2.29], ["N", 1.47, 1.01, -2.29], ["N", 1.43, -2.64, 0.28], ["N", 3.0, 0.08, 0.28], ["N", -1.73, 1.0, -2.29], ["N", -1.69, -2.6, 0.28], ["N", 1.41, 2.77, 0.28], ["N", -3.33, 0.06, 0.17], ["N", -1.72, 2.86, 0.17], ["N", -0.11, -1.77, 2.86], ["N", 1.48, 0.98, 2.86]], "+1": [["N", -0.58, 0.34, 1.57], ["Al", -0.55, 0.32, -2.04], ["Al", 1.23, -0.71, 1.69], ["N", 1.14, -0.66, -1.83], ["Al", -2.16, -0.65, 1.64], ["Al", -0.51, 2.2, 1.64], ["N", 1.11, -2.43, 0.91], ["N", 2.66, 0.25, 0.91], ["Al", 1.09, -2.41, -1.04], ["Al", 2.63, 0.26, -1.05], ["N", -2.12, -0.63, -1.81], ["N", -0.51, 2.16, -1.8], ["N", -2.03, -2.35, 0.88], ["N", 1.03, 2.93, 0.88], ["Al", -2.03, -2.36, -1.05], ["Al", 1.03, 2.94, -1.05]], "-1": [["Al", -0.57, -0.32, -1.95], ["N", -0.67, -0.39, 2.17], ["Al", 0.94, -1.23, 1.79], ["Al", -0.61, 1.43, 1.79], ["N", 1.08, -1.36, -1.84], ["N", -0.66, 1.63, -1.83], ["Al", 0.87, 2.29, -0.92], ["Al", 2.44, -0.38, -0.93], ["N", 0.92, 2.36, 1.06], ["N", 2.53, -0.37, 1.06], ["N", -2.19, -1.24, -1.68], ["Al", -2.22, -1.26, 1.85], ["N", 2.45, 1.43, -1.49], ["N", -2.12, 2.3, 1.0], ["Al", 2.47, 1.45, 1.61], ["Al", 0.97, -3.0, -0.95]]}}}, "notes": {"on all the methods": ["Charges from +3 to −1 were calculated, in a supercell of 64 atoms whose images lie 9.6 Å apart. There, at one mean-value k-point, away from Γ, VASP relaxed 77 defect structures with PBEsol, and then, with r²SCAN, the best at each charge that the defect held. A relaxation stops, often at its first step in the second functional, once it is predicted to gain under 4 meV more in the first or 8 meV in the second (16 after its first step), and that gain is counted. One that runs out of steps may have up to 50 meV left. The size correction (after Kumagai and Oba) uses a static permittivity of 7.8 to 9.2 by axis. Of the structures in PBEsol, 48 began from random places, at charges of +2, +1, 0 and −1. Where PBEsol left other forms near the best there, the lowest few were relaxed in r²SCAN too. Last, three in PBEsol began from the best structure of a nearby charge. That stage, with its finds carried to nearby charges, lowered the first supercell's own state by 1.09 eV at +3, 0.99 eV at +2 and 0.81 eV at +1. Since the first supercell's size can decide between close structures, three more of them, at charges of 0 and −1, were relaxed in r²SCAN in a larger one too. No clearly lower state came of that. After all that, two more structures were supplied, since other runs of ours suggested a lower state or a further stable charge. At +3 and +2 there were two that we had reached by relaxations, at this charge or others, from a starting structure with the guest in a host atom's place and that atom beside it. Each was relaxed in r²SCAN in the first supercell and, if it was sound there, in the larger one, which decides. That lowered r²SCAN's own state by 2.90 eV at +3 and 0.99 eV at +2. Each form that we had reached so was also tried in PBEsol at any nearby charge where it seemed promising, and only the best were supplied.", "But for what was supplied, only its likeliest places and some random ones were calculated, so a lower one may have been missed.", "A guest that takes a host atom's site, and leaves that atom between the others, can count as this defect too, but the search often misses such forms. The values aren't compared with those of the two as separate defects, which may cost less.", "At a charge of +3 and +2 it has in effect taken one N's site in the first supercell, so the atom without a site is the host's.", "At a charge of −1 the larger supercell changed the energy by far more than is usual, so the two cells may have relaxed to different structures, and the energies and levels there are less sure.", "Only the nearest neighbours are listed, so longer bonds may be left out.", "Every value leaves out spin–orbit coupling, which in r²SCAN hardly changes the host's gap.", "The host was relaxed with its symmetry kept. On a coarser k-mesh that both codes took, VASP's gap with the supercell's PAW files differs from our DFT code's in HSE06 by −0.013 eV (−0.2%), and in DD-RSH-CAM by −0.056 eV (−0.9%). The conduction-band bottom is set by our DFT code's gap, so depths below it from VASP's cells would change by as much against VASP's own.", "DD-RSH-CAM's share of exact exchange comes from the electronic permittivity in r²SCAN, and wasn't made self-consistent. Fitted to the screening in the random-phase approximation on r²SCAN's bands, its inverse range is 1.43 Å⁻¹.", "The search can still miss a lower structure. In 91 settled defects of a random sample, twelve further random starting structures at each charge that they held lowered the least energy at some Fermi level by over 0.1 eV in 11, in r²SCAN's first supercell. The median of those falls was 0.4 eV (17% of the gap), and the largest 1.9 eV. Counting unstable charges too, 27 of 424 states fell by over 0.1 eV. This record's values include no such further random structures.", "To scale any error here, 0.1 eV is 1.8% of this crystal's gap in HSE06. The tests and other runs of ours that the methods' notes cite mostly used earlier builds of the programs."], "on r²SCAN": ["Aligned by the mean electrostatic potential, HSE06's valence-band top lies 0.65 eV below r²SCAN's, and its conduction-band bottom 0.04 eV above r²SCAN's, whose gap is 4.91 eV with the supercell's settings. Unless it is said below, a deep level stays put while those edges move, so its depth changes by that edge's shift.", "With r²SCAN, VASP also relaxed the states that are stable or nearly so in a larger supercell, of 156 atoms whose images lie 12.3 Å apart, and corrected them likewise. That changed their energies by −0.21 eV at +3, +0.06 eV at +2, 0.00 eV at +1, +0.23 eV at 0 and +0.50 eV at −1. The results include those changes, while the structures are the first cell's. Any other charge takes the change of the nearest one that was repeated. Counting from the valence-band top, the first cell alone gave (+3/+2) at 0.94 eV; (+2/+1) at 1.41 eV; (+1/−1) at 2.93 eV. A still larger cell might move (+3/+2) and (+1/−1) by up to as much again, either way.", "The level (+1/−1) takes more than one electron at once, but there the charge 0 lies 0.03 eV higher, so near that a negative U isn't shown.", "At a charge of −1, it has 3 Al at 2.06 to 2.37 Å and 1 N at 2.31 Å, and one N atom has moved 1.2 Å away from it. At a charge of +1, it has 1 N at 1.71 Å, and one Al atom has moved 1.0 Å away from it. At a charge of +2, with one unpaired electron and 61% of the atoms' spin on one N, it has 4 Al at 2.27 to 2.37 Å and 1 N at 2.56 Å, and one N atom has moved 2.2 Å away from it, and two N have formed a bond of 1.40 Å. At a charge of +3, with two unpaired electrons and 80% of the atoms' spin on two N, it has 4 Al at 2.23 to 2.50 Å, and one N atom has moved 3.0 Å away from it, and two N have formed a bond of 1.28 Å.", "From its element at 0 K, whatever else that would form, it costs 1.63 eV less.", "At a charge of −1 the defect can capture a hole from the valence-band top, which frees 3.15 eV. The atoms then move, by 1.7 amu^½ Å in mass-weighted distance, and give 1.07 eV to phonons, so the emission peaks at 2.08 eV. That relaxation includes its change of +0.07 eV from the first supercell to the larger one in r²SCAN, since that cell changed the two charges' energies unequally. Of the first supercell's 1.00 eV, 0.24 eV is the correction for the cell's size, mostly for the ions' polarisation beyond it. The motion and its forces are only those within the cell. By the forces that set off that motion, the phonons' mean energy is 70 meV, and so the Huang–Rhys factor is 15. That makes the band 0.64 eV wide at half its height in the cold, and 0.69 eV at 300 K. The two states' parabolas cross 1.0 eV up, which is the classical barrier to capture without light. Any error in HSE06's gap passes into these energies. This capture is at the level (0/−1), 3.15 eV above the valence-band top and 2.45 eV below the conduction-band bottom. That isn't among the levels above, since the state at a charge of 0 misses being stable by 0.03 eV where it comes nearest. In that state, with one unpaired electron and 76% of the atoms' spin on one N and one Cl, it has 1 N at 2.07 Å and 3 Al at 2.09 to 2.37 Å, and one N atom has moved 1.1 Å away from it. Stiff modes rule the phonons' mean energy, so the Huang–Rhys factor is a lower bound. In our tests of an earlier version of this method in GaN, emission peaks were 0.15 to 0.9 eV too low, or 4 to 26% of its gap.", "The study stops at a charge of +3, though the defect may have more electrons to lose. So a level may be missing, and the formation energy too high where the Fermi level is low.", "Cl₂ and N₂ are taken as no richer than at 1000 K and 1 bar, and all else is at 0 K.", "The size correction reaches 3.0 eV in the first supercell, so the energy at a charge of +3 and +2 is less sure. The charge +2 is stable by only 0.07 eV, which is within this method's error, so it may not be stable at all. HSE06 often makes so wide a gap too narrow, by a few tenths of an eV or, in the widest, by over 2 eV, so levels may lie further from one edge or both than is given, and one just inside the true gap may be missed. The edges' error also passes into the formation energies of charged states, and of those with a shallow or localised carrier.", "The chemical potentials rest on energies at 0 K in r²SCAN, by our DFT code, of the elements, the host and any competing phases, each relaxed within its symmetry and searched for lower magnetic states in small cells. Those phases were picked from lists of known and predicted crystals by earlier calculations and learned potentials' estimates, so one may have been missed. Unmeasured cells that seem to be only the host with a little of the guest weren't counted."], "on HSE06": ["Our DFT code then relaxed the perfect cell and seven of the defect's structures in HSE06, on the same lattice. The perfect cell's atoms hardly moved. The valence-band top and the gap of 5.60 eV are HSE06's by our DFT code for the crystal's own cell, whose atoms were relaxed likewise, but on a k-mesh and with its symmetry kept. That hardly changed the gap.", "At each structure's end our DFT code searched for a lower electronic state, with the net spin free. The atoms were held in that search, so it can miss a state that is lower only once they have moved. For the states that count it found none more than 0.03 eV lower.", "Last, this hybrid relaxed the defect straight from each supplied structure. At +3 and +2 that gave the state that counts, whose gain on relaxing is from there.", "With r²SCAN, VASP also relaxed the states that are stable or nearly so in a larger supercell, of 156 atoms whose images lie 12.3 Å apart, and corrected them likewise. That changed their energies by −0.21 eV at +3, +0.06 eV at +2, 0.00 eV at +1, +0.23 eV at 0 and +0.50 eV at −1. HSE06 wasn't run in that cell, and its energies at those charges are given the same changes. A still larger cell might move a level by up to as much again, either way. Any other charge takes the change of the nearest one that was repeated.", "As the Fermi level rises through the gap, the defect's charge goes from +3 to +2, then +1, then −1. (+3/+2) lies 1.13 eV above the valence-band top and 4.46 eV below the conduction-band bottom. (+2/+1) lies 1.37 eV above the valence-band top and 4.23 eV below the conduction-band bottom. (+1/−1) lies 3.08 eV above the valence-band top and 2.52 eV below the conduction-band bottom. It takes more than one electron at once (negative U), and there the charge 0 lies 0.15 eV higher.", "Counting from the valence-band top, the study from r²SCAN's energies, in the same gap, has (+3/+2) at 1.20 eV; (+2/+1) at 1.35 eV; (+1/−1) at 3.18 eV.", "At a charge of −1, it has 3 Al at 2.07 to 2.36 Å and 1 N at 2.30 Å, and one N atom has moved 1.2 Å away from it. At a charge of +1, it has 1 N at 1.68 Å, and one Al atom has moved 1.0 Å away from it. At a charge of +2, with one unpaired electron and 55% of the atoms' spin on one N, it has 4 Al at 2.28 to 2.38 Å and 1 N at 2.56 Å, and one N atom has moved 2.2 Å away from it, and two N have formed a bond of 1.39 Å. At a charge of +3, with two unpaired electrons and 74% of the atoms' spin on two N, it has 4 Al at 2.24 to 2.50 Å, and one N atom has moved 3.0 Å away from it, and two N have formed a bond of 1.27 Å.", "The defect's own relaxation in HSE06 gained 0.02 eV at +3, 0.02 eV at +2, 0.02 eV at +1, 0.01 eV at 0 and 0.01 eV at −1.", "The following capture's numbers are only for information, and aren't settled, since one of its two states isn't counted as stable. At a charge of −1 the defect can capture a hole from the valence-band top, which frees 2.93 eV. The atoms then move, by 1.7 amu^½ Å in mass-weighted distance, and give 1.13 eV to phonons, so the emission peaks at 1.80 eV. That relaxation includes its change of +0.07 eV from the first supercell to the larger one in r²SCAN, since that cell changed the two charges' energies unequally. Of the first supercell's 1.06 eV, 0.24 eV is the correction for the cell's size, mostly for the ions' polarisation beyond it. The motion and its forces are only those within the cell. By the forces that set off that motion, the phonons' mean energy is 72 meV, and so the Huang–Rhys factor is 16. That makes the band 0.67 eV wide at half its height in the cold, and 0.72 eV at 300 K. The two states' parabolas cross 0.71 eV up, which is the classical barrier to capture without light. Any error in HSE06's gap passes into these energies. This capture is at the level (0/−1), 2.93 eV above the valence-band top and 2.67 eV below the conduction-band bottom. That isn't among the levels above, since the state at a charge of 0 misses being stable by 0.15 eV where it comes nearest. In that state, with one unpaired electron and 69% of the atoms' spin on one N and one Cl, it has 1 N at 2.05 Å and 3 Al at 2.11 to 2.37 Å, and one N atom has moved 1.1 Å away from it.", "The study stops at a charge of +3, though the defect may have more electrons to lose. So a level may be missing where the Fermi level is low.", "HSE06 often makes so wide a gap too narrow, by a few tenths of an eV or, in the widest, by over 2 eV, so levels may lie further from one edge or both than is given, and one just inside the true gap may be missed.", "The search can miss holes that are trapped on separate anions, and the hybrid was given a further start for them only where its notes say so, on one choice of atoms. So a state with several holes may lie lower than any here, by some tenths of an eV or more, which would move or add levels on the valence band's side."], "on DD-RSH-CAM": ["Our DFT code then relaxed the perfect cell and seven of the defect's structures in DD-RSH-CAM, on the same lattice. The perfect cell's atoms hardly moved. The valence-band top and the gap of 6.40 eV are DD-RSH-CAM's by our DFT code for the crystal's own cell, whose atoms were relaxed likewise, but on a k-mesh and with its symmetry kept. That hardly changed the gap. DD-RSH-CAM's share of exact exchange falls from 100% at short range to 24% at long range, which is the inverse of the crystal's electronic permittivity, and is half way between at 0.3 Å.", "At each structure's end our DFT code searched for a lower electronic state, with the net spin free. The atoms were held in that search, so it can miss a state that is lower only once they have moved. For the states that count it found none more than 0.03 eV lower.", "Last, this hybrid relaxed the defect straight from each supplied structure. At +3 and +2 that gave the state that counts, whose gain on relaxing is from there.", "With r²SCAN, VASP also relaxed the states that are stable or nearly so in a larger supercell, of 156 atoms whose images lie 12.3 Å apart, and corrected them likewise. That changed their energies by −0.21 eV at +3, +0.06 eV at +2, 0.00 eV at +1, +0.23 eV at 0 and +0.50 eV at −1. DD-RSH-CAM wasn't run in that cell, and its energies at those charges are given the same changes. A still larger cell might move a level by up to as much again, either way. Any other charge takes the change of the nearest one that was repeated.", "As the Fermi level rises through the gap, the defect's charge goes from +3 to +2, then +1, then −1. (+3/+2) lies 1.86 eV above the valence-band top and 4.53 eV below the conduction-band bottom. (+2/+1) lies 2.17 eV above the valence-band top and 4.23 eV below the conduction-band bottom. (+1/−1) lies 3.70 eV above the valence-band top and 2.69 eV below the conduction-band bottom. It takes more than one electron at once (negative U), and there the charge 0 lies 0.13 eV higher.", "Counting from the valence-band top, the study from r²SCAN's energies, in HSE06's gap of 5.6 eV, has (+3/+2) at 1.20 eV; (+2/+1) at 1.35 eV; (+1/−1) at 3.18 eV. That puts (+3/+2) 4.39 eV, (+2/+1) 4.25 eV and (+1/−1) 2.42 eV below HSE06's conduction-band bottom.", "At a charge of −1, it has 3 Al at 2.07 to 2.36 Å and 1 N at 2.30 Å, and one N atom has moved 1.2 Å away from it. At a charge of +1, it has 1 N at 1.66 Å, and one Al atom has moved 1.0 Å away from it. At a charge of +2, with one unpaired electron and 58% of the atoms' spin on one N, it has 4 Al at 2.28 to 2.39 Å and 1 N at 2.56 Å, and one N atom has moved 2.2 Å away from it, and two N have formed a bond of 1.37 Å. At a charge of +3, with two unpaired electrons and 76% of the atoms' spin on two N, it has 4 Al at 2.24 to 2.50 Å, and one N atom has moved 3.0 Å away from it, and two N have formed a bond of 1.26 Å.", "The defect's own relaxation in DD-RSH-CAM gained 0.03 eV at +3, 0.03 eV at +2, 0.03 eV at +1, 0.01 eV at 0 and 0.01 eV at −1.", "The following capture's numbers are only for information, and aren't settled, since one of its two states isn't counted as stable. At a charge of −1 the defect can capture a hole from the valence-band top, which frees 3.57 eV. The atoms then move, by 1.8 amu^½ Å in mass-weighted distance, and give 1.24 eV to phonons, so the emission peaks at 2.33 eV. That relaxation includes its change of +0.07 eV from the first supercell to the larger one in r²SCAN, since that cell changed the two charges' energies unequally. Of the first supercell's 1.17 eV, 0.25 eV is the correction for the cell's size, mostly for the ions' polarisation beyond it. The motion and its forces are only those within the cell. By the forces that set off that motion, the phonons' mean energy is 75 meV, and so the Huang–Rhys factor is 17. That makes the band 0.72 eV wide at half its height in the cold, and 0.76 eV at 300 K. The two states' parabolas cross 1.1 eV up, which is the classical barrier to capture without light. Any error in DD-RSH-CAM's gap passes into these energies. This capture is at the level (0/−1), 3.57 eV above the valence-band top and 2.83 eV below the conduction-band bottom. That isn't among the levels above, since the state at a charge of 0 misses being stable by 0.13 eV where it comes nearest. In that state, with one unpaired electron and 72% of the atoms' spin on one N and one Cl, it has 1 N at 2.05 Å and 3 Al at 2.10 to 2.37 Å, and one N atom has moved 1.1 Å away from it.", "The study stops at a charge of +3, though the defect may have more electrons to lose. So a level may be missing where the Fermi level is low.", "The search can miss holes that are trapped on separate anions, and the hybrid was given a further start for them only where its notes say so, on one choice of atoms. So a state with several holes may lie lower than any here, by some tenths of an eV or more, which would move or add levels on the valence band's side."]}, "run_times": ["HSE06 single point, with a search for lower states, in our DFT code (64 atoms): 76 s on 8 vCPUs (AMD EPYC).", "HSE06 relaxation, with a search for lower states, in our DFT code, 6 runs (64 to 65 atoms): 37 to 2,307 s each on 8 vCPUs (AMD EPYC, Intel Xeon).", "HSE06 band edges of the host in our DFT code, 2 runs (4 atoms): 5 to 7 s each on 16 vCPUs (AMD EPYC, Intel Xeon).", "HSE06 relaxation of the host's own cell in our DFT code (4 atoms): 16 s on 8 vCPUs (Intel Xeon).", "DD-RSH-CAM single point, with a search for lower states, in our DFT code (64 atoms): 127 s on 8 vCPUs (AMD EPYC).", "DD-RSH-CAM relaxation, with a search for lower states, in our DFT code, 6 runs (64 to 65 atoms): 60 to 1,082 s each on 8 vCPUs (AMD EPYC, Intel Xeon).", "DD-RSH-CAM band edges of the host in our DFT code (4 atoms): 6 s on 16 vCPUs (AMD EPYC).", "DD-RSH-CAM relaxation of the host's own cell in our DFT code (4 atoms): 20 s on 8 vCPUs (Intel Xeon).", "HSE06 relaxation, with a search for lower states, in our DFT code, 2 runs (65 atoms): 14 to 16 s each on one H100.", "HSE06 single point, with a search for lower states, in our DFT code (65 atoms): 15 s on one H200.", "DD-RSH-CAM relaxation, with a search for lower states, in our DFT code, 2 runs (65 atoms): 20 to 26 s each on one H100.", "DD-RSH-CAM single point, with a search for lower states, in our DFT code (65 atoms): 19 s on one H200.", "HSE06 single point of a reference in our DFT code (2 atoms): 6 s on 8 vCPUs (AMD EPYC).", "r²SCAN single point, with a search for lower states, in our DFT code, 5 runs (64 to 65 atoms): 32 to 60 s each on 8 vCPUs (AMD EPYC, Intel Xeon).", "r²SCAN single point of a reference in our DFT code (2 atoms): 5 s on 8 vCPUs (AMD EPYC).", "G₀W₀ of the host in our DFT code (4 atoms): 4 s on 16 vCPUs (AMD EPYC).", "G₀W₀ of a doped supercell in our DFT code, 2 runs (65 atoms): 24 to 60 s each on 16 vCPUs (AMD EPYC, Intel Xeon)."]}